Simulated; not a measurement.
{"formula": "Ni3Sn4", "space_group": "R-3m", "property": "electron–phonon coupling and superconductivity", "method": {"name": "Harmonic phonons and their coupling to the electrons by linear response in r²SCAN, without spin–orbit coupling, and then the isotropic Eliashberg equations, with an assumed μ* of 0.13, the conventional value (arXiv:cond-mat/9604124), which we take at the phonons' root mean square energy", "program": "dft", "known_error": "In our tests on 39 superconductors it gave 0.3 to 5.5 times the measured transition temperature, and typically 1.3 times, on 20 its λ was typically 1.5 times the value inferred from experiment, and a few metals that hardly superconduct, or don't, got transitions of up to 12 K."}, "notes": ["The mesh of phonons stands for a supercell 13 Å wide. The electrons' smearing of 0.4 eV, with which the phonons were calculated, can hide a weak charge-density wave. For the sums over the Fermi surface, the phonons and their coupling were interpolated onto a much denser mesh.", "A transition temperature of zero means that none was found down to 0.1 K.", "The remaining notes are on the crystal's structure and ground state.", "r²SCAN puts grey tin, the reference for Sn, about 0.1 eV per atom too far below white tin, the metal (against the real difference in Mehl et al., arXiv:2010.07168). So a metal's formation energy can be about 0.1 eV too high for each Sn atom, as our fit to measured intermetallics also finds, with a wide scatter. That changes its energy above the hull only where elemental Sn is a competing phase."], "caution": "Some of these results are doubtful; see the notes after them.", "structure": {"cell": {"a": 4.1, "c": 26.272}, "sites": [["Ni", "3a", 0, 0, 0], ["Ni", "6c", 0, 0, 0.0951], ["Sn", "6c", 0, 0, 0.2014], ["Sn", "6c", 0, 0, 0.3789]], "relaxed_in": "r²SCAN", "starting_structure": "a calculated one from the Alexandria database"}, "values": {"electron_phonon_coupling_lambda": 0.24, "lambda_by_the_element_that_moves": {"Ni": 0.07, "Sn": 0.16}, "three_lowest_branches_share_of_lambda_percent": 21, "most_strongly_coupled_share_of_the_zone_that_gives_half_of_lambda_percent": 41, "superconducting_temperature_K": 0.0, "superconducting_temperature_at_other_mu_star_K": {"0.10": 0, "0.16": 0}, "superconducting_temperature_anisotropic_K": 0.0, "sommerfeld_coefficient_with_phonon_enhancement_mJ_per_K2_per_mol_of_formula_units": 7.1, "states_of_both_spins_at_fermi_level_per_eV_per_atom": 0.35, "plasma_energy_eV": 6.2, "root_mean_square_fermi_speed_1e6_m_per_s": 0.87, "coupling_weighted_logarithmic_mean_phonon_energy_meV": 14, "coupling_weighted_root_mean_square_phonon_energy_meV": 16, "lambda_times_mean_square_phonon_energy_meV2": 63, "phonon_energy_below_which_half_of_lambda_lies_meV": 14, "highest_phonon_energy_meV": 30}, "ground_state": {"method": "r²SCAN", "program": "dft", "energy_above_hull_meV_per_atom": 12, "magnetic_order": "none"}, "notes_on_the_results": {"notes": ["With an eighth of the points on the mesh for the Fermi surface, λ comes out 1% lower. The full mesh's density of states is within 3% of the converged one. The phonons' own mesh wasn't refined. At q = (0, 0, 1.5) and q = (0.5, 0, 0.5) in the reciprocal axes of the cell that is given, where a distortion would double the primitive cell, the phonons are merely interpolated, so an instability there could be missed.", "The remaining notes are on the crystal's structure and ground state.", "Another structure of this formula, a measured one (COD 2106093) in space group C2/m, lies 5 meV per atom below the crystal."]}, "run_times": {"this_property": ["r²SCAN single point, 2 runs (7 atoms): 6 s (100 k-points) and 10 s (722 k-points) on 4 vCPUs (AMD EPYC).", "r²SCAN relaxation (7 atoms, 392 k-points, 2 steps): 11 s on 4 vCPUs (AMD EPYC).", "r²SCAN DFPT electron–phonon coupling with its ground state, Boltzmann resistivity and Eliashberg equations (7 atoms, 432 k-points, 16-point q-mesh, 8,192-point fine k- and q-mesh): 2.2 h on 60 vCPUs (Intel Xeon).", "Together these used 133 vCPU-hours."]}}